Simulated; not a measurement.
{"material": "A free film of monoclinic (P2₁/c) ZrO2 with (010) faces, 6 layers of cations thick, at its crystal's own lattice, with 1 × (O replaced by 2 F) on each face of the cell", "series": ["A free film of monoclinic (P2₁/c) ZrO2 with (010) faces, 6 layers of cations thick, at its crystal's own lattice, with both faces ended alike. What changes is the ending.", "A free film of ZrO2 with faces that come from the fluorite cube's {100}, 6 layers of cations thick, at its crystal's own lattice, with 1 × (O replaced by 2 F) on each face of the cell. What changes is the phase and its face.", "A free film of a compound in the phase monoclinic (P2₁/c) with (010) faces, 6 layers of cations thick, at its crystal's own lattice, with 1 × (O replaced by 2 F) on each face of the cell. What changes is the compound.", "A free film of monoclinic (P2₁/c) ZrO2 with (010) faces, 6 layers of cations thick, at its crystal's own lattice, with n × (O replaced by 2 F) on each face of the cell. What changes is the number n."], "method": "Plane-wave PAW DFT in VASP 6.6.1, with static nuclei and a 600 eV cutoff, on a neutral periodic film of Zr12O22F4 with 14 Å of vacuum and a dipole correction. It was cut from the crystal's r²SCAN+rVV10 structure (indexed on a cell of 5.130, 5.234 and 5.291 Å at 90.0°, 99.1° and 90.0°), with a face of 5.130 × 5.291 Å at 80.9°. Energies are on a 2×2 k-mesh that is shifted off Γ. Levels are on a 2×2 one with Γ, which can miss a band's edge, and so are HSE06's energies, as differences from r²SCAN+rVV10's. One-shot HSE06 is HSE06's energy and levels on r²SCAN+rVV10's orbitals, without self-consistency. There is no vibrational energy, substrate or electrode. The learned potential PET-MAD, with an electrostatic term of ours, relaxed 429 arrangements of a face on 1 cut of the crystal, with the inside held, and then 35 whole films. It also relaxed 1 start made from the forms that like films take at another thickness or strain, in a smaller cell or in a like compound. With steps from PET-MAD, r²SCAN+rVV10 relaxed 3 structures, and this is the lowest that keeps the phase. The others ended +0.03 and +0.06 eV from it. No larger cell was searched, and no other phase unless this film or a like one fell into it. Every atom was free, with no symmetry. The other functionals' values are single points on that structure and on its crystal's. By our own marks, a film keeps its phase if at most a twentieth of its middle layers' bonds break, as few are new, and as vectors they lie within 0.42 Å of the crystal's on average. A bond that moves by over 1.2 Å counts as broken.", "known_errors": ["We have no measured energy for this sort of ending.", "The crystals' ionisation energies in HSE06, one-shot or self-consistent, against 9 from photoemission on oxides and GaN: 7% off on average (our mark is 10%), and 3 are too large in size; the changes between them are 71% off (mark 50%), and 24 of 27 go the right way. This missed our marks.", "A search with twice the effort, from another seed, found a lower form, by over 0.02 J/m², in 3 of 34 films with an ending or moved ions that keep their phase. The largest gain was 0.09 J/m², or 8% of their mean surface energy.", "The records give the forms so found, but a film with no such start may have missed as much.", "In PBEsol, Quantum ESPRESSO's energies for each area differ from VASP's by 1.1% on average, in 82 of our bare films.", "On average over the 319 of our bare ZrO2 films that had both, one-shot HSE06 differs from self-consistent HSE06 by 0.2% in the energy for each area, +0.05 eV (+0.6%) in the ionisation energy and +0.12 eV (+2.4%) in the gap."], "thickness_at_the_crystal's_density_nm": 1.57, "r²SCAN+rVV10_phase": "Of the 42 bonds that its middle has as cut, it has broken 0, and it has made 0 new. As vectors they lie 0.04 Å from the crystal's. The coordination there is 6.7. So it keeps its phase.", "energies": {"about": "The film's energy over that of its crystal and the gases, for the area of its two faces, so it's their mean. The cell takes up 4 HF and gives off 2 H2O, as free molecules at 0 K.", "surface_energy_J_per_m2": {"r²SCAN+rVV10": 0.316, "r²SCAN": 0.133, "PBEsol": 0.196, "LDA": 0.258, "one-shot HSE06": 0.148, "HSE06": 0.145, "spread_as_percent_of_the_main_value": 58}, "the_compound's_usual_phase": "monoclinic (P2₁/c)", "the_film's_energy_over_that_phase's_crystal_and_the_gases_meV_per_cation": {"r²SCAN+rVV10": 88.1, "r²SCAN": 37.1, "PBEsol": 54.7, "LDA": 72.0, "one-shot HSE06": 41.2, "HSE06": 40.4}, "coverage": "3.73 × (O replaced by 2 F) per nm²", "energy_of_the_change_from_the_bare_film_eV": {"for": "each (O replaced by 2 F)", "r²SCAN+rVV10": -2.151, "r²SCAN": -2.099, "PBEsol": -1.898, "LDA": -2.211, "one-shot HSE06": -1.919, "HSE06": -1.926, "methods_agree_on_the_sign": "yes"}}, "r²SCAN+rVV10_stress": {"about": "The film's stress beyond its crystal's, as the mean of its two faces. It's positive where a face would shrink, and x is along the cell's first axis.", "surface_stress_N_per_m": {"xx": 0.82, "yy": 1.14, "xy": -1.55}}, "levels_eV": {"the_top's_vacuum_over_the_bottom's": {"r²SCAN+rVV10": 0.0, "r²SCAN": 0.0, "PBEsol": 0.0, "LDA": 0.0, "HSE06": 0.0}, "about_the_edges": "Against the vacuum beside each face. The film's own edges are its last filled and first empty levels, wherever in the film they lie. The crystal's edges are those of the bulk, placed by the mean potential at the middle layers' cations, so they leave out surface states and confinement.", "the_film's_own_edges": {"r²SCAN+rVV10": {"top": {"ionisation_energy": 8.34, "electron_affinity": 3.95}, "bottom": {"ionisation_energy": 8.34, "electron_affinity": 3.95}, "gap": 4.39}, "one-shot HSE06": {"top": {"ionisation_energy": 9.08, "electron_affinity": 3.51}, "bottom": {"ionisation_energy": 9.08, "electron_affinity": 3.51}, "gap": 5.57}, "HSE06": {"top": {"ionisation_energy": 9.11, "electron_affinity": 3.64}, "bottom": {"ionisation_energy": 9.11, "electron_affinity": 3.64}, "gap": 5.48}}, "the_crystal's_edges": {"r²SCAN+rVV10": {"top": {"ionisation_energy": 8.25, "electron_affinity": 4.1}, "bottom": {"ionisation_energy": 8.25, "electron_affinity": 4.1}, "gap": 4.14}, "one-shot HSE06": {"top": {"ionisation_energy": 8.98, "electron_affinity": 3.67}, "bottom": {"ionisation_energy": 8.98, "electron_affinity": 3.67}, "gap": 5.31}, "HSE06": {"top": {"ionisation_energy": 9.02, "electron_affinity": 3.8}, "bottom": {"ionisation_energy": 9.02, "electron_affinity": 3.8}, "gap": 5.22}}, "change_in_the_crystal's_ionisation_energy_from_the_bare_film_as_the_faces'_mean": {"r²SCAN+rVV10": 0.17, "one-shot HSE06": 0.17, "HSE06": 0.19, "methods_agree_on_the_sign": "yes"}}, "r²SCAN+rVV10_structure": {"about": "Coordinations are Hoppe's effective ones, with their weighted bond lengths. An anion's charge is Bader's, with its hydrogens'. A face's anions are those down to 1.2 Å under its outer layer of cations.", "space_group_within_0.05_A": "Pc", "its_cut_leaves_two_like_faces": true, "the_crystal": {"coordination": 6.7, "bond_A": 2.143, "bader_charge_e": 2.67, "anions": ["4 O on 3 cations at 2.10 Å, -1.31 e", "4 O on 4 cations at 2.21 Å, -1.36 e"]}, "layers_of_cations_from_the_top": {"coordination": [6.0, 6.6, 6.7, 6.7, 6.6, 6.0], "bond_A": [2.099, 2.14, 2.144, 2.144, 2.14, 2.099], "bader_charge_e": [2.69, 2.67, 2.67, 2.67, 2.67, 2.69]}, "spacings_between_them_A": [2.617, 2.628, 2.614, 2.628, 2.617], "their_changes_from_the_crystal's_percent": [0.0, 0.4, -0.1, 0.4, 0.0], "each_face's_anions_and_any_foreign_ones_inside": {"top": ["2 F on 2 cations at 2.13 Å, -0.76 e", "1 O on 2 cations at 1.97 Å, -1.18 e", "1 O on 3 cations at 2.17 Å, -1.32 e"], "bottom": ["2 F on 2 cations at 2.13 Å, -0.76 e", "1 O on 2 cations at 1.97 Å, -1.18 e", "1 O on 3 cations at 2.17 Å, -1.32 e"]}, "cell_A": [[5.13, 0.0, 0.0], [0.84, 5.224, 0.0], [0.0, 0.0, 29.5]], "fractional_positions": {"F": "0.5499 0.9833 0.7632; 0.0450 0.1464 0.7538; 0.0449 0.6462 0.2462; 0.5498 0.4832 0.2368", "O": "0.4778 0.4936 0.7574; 0.9208 0.8193 0.6983; 0.4457 0.0315 0.6778; 0.4446 0.5356 0.6741; 0.9277 0.3332 0.6634; 0.0731 0.6615 0.6046; 0.5517 0.9829 0.5915; 0.5541 0.4826 0.5862; 0.0738 0.1621 0.5726; 0.9285 0.8358 0.5165; 0.4491 0.5213 0.5006; 0.4491 0.0213 0.4994; 0.9285 0.3358 0.4835; 0.0738 0.6620 0.4274; 0.5540 0.9825 0.4138; 0.5517 0.4829 0.4085; 0.0730 0.1614 0.3954; 0.9277 0.8332 0.3366; 0.4446 0.0355 0.3259; 0.4456 0.5314 0.3222; 0.9207 0.3192 0.3017; 0.4778 0.9935 0.2426", "Zr": "0.2880 0.7943 0.7265; 0.6927 0.2366 0.7177; 0.7333 0.7143 0.6413; 0.2739 0.2939 0.6255; 0.2814 0.7910 0.5516; 0.7256 0.2115 0.5370; 0.7256 0.7115 0.4630; 0.2814 0.2909 0.4484; 0.2739 0.7938 0.3745; 0.7333 0.2142 0.3587; 0.6927 0.7365 0.2823; 0.2879 0.2942 0.2735"}}, "run_times": ["a crystal's r²SCAN+rVV10 relaxation in VASP, with steps from PET-MAD (12 atoms): 274 s on 16 vCPUs (AMD EPYC).", "a search of the faces with the learned potential PET-MAD, 5 runs (36 to 38 atoms): 97 to 183 s each on 16 vCPUs (AMD EPYC, Intel Xeon).", "a film's r²SCAN+rVV10 relaxation in VASP, with steps from PET-MAD, 4 runs (36 to 38 atoms): 477 to 679 s each on 16 vCPUs (AMD EPYC, Intel Xeon).", "relaxations with the learned potential PET-MAD, 4 runs (36 to 38 atoms): 23 to 37 s each on 8 vCPUs (AMD EPYC, Intel Xeon).", "a film's single points in VASP, in r²SCAN+rVV10, r²SCAN, PBEsol and the LDA, with Bader's charges by critic2, 2 runs (36 to 38 atoms): 552 to 582 s each on 16 vCPUs (AMD EPYC).", "a film's one-shot HSE06 single point in VASP, after one in r²SCAN+rVV10, 2 runs (36 to 38 atoms): 327 to 349 s each on 16 vCPUs (AMD EPYC).", "a film's HSE06 single point in VASP, after one in r²SCAN+rVV10, 2 runs (36 to 38 atoms): 1,743 to 2,090 s each on 32 vCPUs (AMD EPYC).", "a crystal's single points in VASP, in r²SCAN+rVV10, r²SCAN, PBEsol and the LDA, with Bader's charges by critic2 (12 atoms): 173 s on 8 vCPUs (AMD EPYC).", "a crystal's one-shot HSE06 single point in VASP, after one in r²SCAN+rVV10, 2 runs (12 atoms): 112 to 197 s each on 8 vCPUs (AMD EPYC).", "a crystal's HSE06 single point in VASP, after one in r²SCAN+rVV10 (12 atoms): 1,066 s on 16 vCPUs (AMD EPYC).", "a crystal's single points in VASP, in r²SCAN+rVV10, r²SCAN, PBEsol and the LDA, with Bader's charges by critic2 (12 atoms): 179 s on 16 vCPUs (AMD EPYC).", "a crystal's HSE06 single point in VASP, after one in r²SCAN+rVV10 (12 atoms): 1,148 s on 32 vCPUs (AMD EPYC).", "a molecule's r²SCAN+rVV10 relaxation in VASP, and its single points in the other functionals, 2 runs (2 to 3 atoms): 457 to 496 s each on 16 vCPUs (AMD EPYC)."]}